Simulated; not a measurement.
{"formula": "Zr3Pd4Zn2", "space_group": "C2/m", "property": "Bader charges", "method": {"name": "r²SCAN, with Bader's analysis of the density", "program": "our DFT code", "known_error": "In our tests on over 100 crystals, our DFT code's and VASP's mean charges of an element differed by 0.01 e in the median, and by about 0.3 e at most, in perchlorates, where our DFT code's match a calculation with all the electrons."}, "notes": ["Sites are numbered by element in the order of the structure's list, and are given only where an element's atoms differ by 0.05 e or more.", "A Bader charge is not an oxidation state: in a salt it's usually smaller, and in an alloy it also counts how the atoms share the space.", "Our own script averages the atoms' charges, and gives any maximum of the density on a bond between two like atoms of a non-metal or metalloid to those atoms.", "Electrons between the atoms, as in an electride, count as an atom's unless the density has a maximum there."], "values": {"mean_charges_e": {"Zr": 1.66, "Pd": -1.19, "Zn": -0.12}, "charges_of_unlike_sites_e": {"Zr1": 1.74, "Zr2": 1.63}, "mean_basin_volumes_Å3": {"Zr": 14.1, "Pd": 20.9, "Zn": 15.1}}, "structure": {"cell": {"a": 8.243, "b": 4.673, "c": 8.276, "beta": 101.34}, "sites": [["Zr", "2a", 0, 0, 0], ["Zr", "4i", 0.3728, 0, 0.2666], ["Pd", "4i", 0.0469, 0, 0.3375], ["Pd", "4i", 0.3119, 0, 0.9242], ["Zn", "4i", 0.2717, 0, 0.5983]], "relaxed_in": "r²SCAN", "starting_structure": "a calculated one from the Alexandria database"}, "ground_state": {"method": "r²SCAN", "program": "our DFT code", "energy_above_hull_meV_per_atom": 69, "magnetic_order": "none"}, "run_times": {"this_property": ["Our DFT code, r²SCAN single point with Bader charges (9 atoms, 576 k-points): 14 s on 16 vCPUs (AMD EPYC)."]}}